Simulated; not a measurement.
{"material": "IrGa on 6H-SiC(0001)", "family": "contacts to silicon carbide", "design": {"semiconductor": "6H-SiC", "face": "(0001)", "contact": "IrGa"}, "name": "IrGa on 6H-SiC(0001)", "semiconductor": "6H-SiC", "semiconductor_face": "(0001)", "contact": "IrGa", "contact_structure": "relaxed from COD 1523837", "contact_space_group": "Pm-3m", "spin": "none, so any magnetic order is left out", "terminating_element": null, "segregated_element": null, "method": "Periodic cells of alternating semiconductor and contact, each with two interfaces and its own orientation of the contact, which takes the strain. The learned potential PET-MAD chose each cell's endings and arrangement. Our DFT code then relaxed all but the semiconductor's middle in r²SCAN (PAW, 480 eV). A barrier joins r²SCAN's Fermi level to the bulk's HSE06 band edges through the electrostatic potential in that middle, with spin–orbit coupling in the valence edge. It is the named face's, and the interface energy is the mean of that face's and the opposite one's. The interface energy is against the bulk semiconductor and the strained contact, whose strain energy is the learned potential's, at the chemical potentials given, which are in the middle of any range that is left free, and against the pure element for any added atoms. That with no reservoir has each cell at the potentials that favour it least, of those that the two crystals allow. A relaxation has settled once its forces are under 0.12 eV/Å and the next step promises under 0.03 eV, or once they are under 0.35 eV/Å and two steps have gained under 0.03 eV.", "check_against_measurements": {"summary": "This method failed its comparison with measurements on such contacts. Against 8 published barriers of cleanly laid or reacted contacts on bare 6H-SiC, it was 0.39 eV off (root mean square), and 0.18 eV too high on average. Seven more, on oxygen-covered 3C-SiC, were 0.71 eV too low. Over all 15, the difference between two contacts was 0.51 eV off, which is worse than the 0.41 eV of predicting none, and had the right sign in only 12 of 23 pairs that differ by 0.2 eV or more. Most compounds, and interface energies, are unchecked. The calculated gaps are 0.11 to 0.14 eV under the measured ones in Hara's thesis (Kyoto University). So these values are this method's, and aren't known to be a real contact's.", "properties": {}}, "notes": ["with one cell, the barrier is that of the arrangement found, and another search could give a different one", "on this polar face the barrier is rough, as the potential's slope in the semiconductor's middle is followed in a straight line to the face", "every interface is clean and at 0 K; the search lets the outer 3 to 4 Å of each crystal mix, which for a reactive metal can take up most or all of the contact, as that may be only 11 Å thick", "the search is short and can miss the lowest arrangement, and the barriers have no image lowering or band bending", "the k-mesh is shifted to leave out the zone's centre, so states at a band's very edge aren't sampled; a negative barrier means that the Fermi level lies in the band, and its size is rough", "VASP supplied the band edges' small steps from the k-mesh to the true extrema, and the spin–orbit shift", "the search could add or remove outer atoms, so the element that meets the contact needn't be the one that usually ends this face"], "electron_barrier_eV": 1.34, "hole_barrier_eV": 1.57, "hse06_band_gap_eV": 2.91, "interface_energy_J_per_m2": 0.92, "interface_energy_with_no_reservoir_J_per_m2": 1.44, "values_are": "means over the cells", "cells_without_a_result": 0, "barrier_standard_error_eV": 0.27, "barrier_standard_error_is": "from the 0.27 eV by which such a contact's cells usually scatter", "chemical_potentials_against_the_elements_eV": {"Si": -0.36, "C": -0.36, "Ir": -0.43, "Ga": -0.43}, "cells": [{"contact_face": "(111)", "contact_strains_percent": [-4.9, -4.9], "area_angstrom2": 57.4, "formula": "C62Ga30Ir28Si70", "electron_barrier_eV": 1.34, "hole_barrier_eV": 1.57, "interface_energy_J_per_m2": 0.92, "rough_electron_barrier_at_the_opposite_face_eV": 1.24, "k_mesh": [4, 4, 1], "largest_force_eV_per_angstrom": 0.057, "relaxation_settled": true, "thickest_mixed_layer_angstrom": 0.0, "contact_atoms": 58, "contact_atoms_over_3.6_angstrom_from_the_semiconductors": 39, "structure_from_the_learned_potential": {"lattice_angstrom": [[-1.538, 7.993, 0.0], [-6.153, -5.329, 0.0], [1.114, 4.493, 39.488]], "species": ["Ga", "Ga", "Ga", "Ga", "Ir", "Ir", "Ir", "Ga", "Ga", "Ga", "Ga", "Ga", "Ir", "Ir", "Ir", "Ir", "Ir", "Si", "Si", "Si", "Si", "Si", "Si", "Si", "C", "C", "C", "C", "C", "C", "C", "Si", "Si", "Si", "Si", "Si", "Si", "Si", "C", "C", "C", "C", "C", "C", "C", "Si", "Si", "Si", "Si", "Si", "Si", "Si", "C", "C", "C", "C", "C", "C", "C", "Si", "Si", "Si", "Si", "Si", "Si", "Si", "C", "C", "C", "C", "C", "C", "C", "Si", "Si", "Si", "Si", "Si", "Si", "Si", "C", "C", "C", "C", "C", "C", "C", "Si", "Si", "Si", "Si", "Si", "Si", "Si", "C", "C", "C", "C", "C", "C", "C", "Si", "Si", "Si", "Si", "Si", "Si", "Si", "C", "C", "C", "C", "C", "C", "C", "Si", "Si", "Si", "Si", "Si", "Si", "Si", "C", "C", "C", "C", "C", "C", "C", "Si", "Si", "Si", "Si", "Si", "Si", "Si", "C", "C", "C", "C", "C", "C", "Si", "Si", "Si", "Si", "Si", "Si", "Si", "Ir", "Ir", "Ir", "Ga", "Ga", "Ga", "Ga", "Ir", "Ga", "Ga", "Ga", "Ir", "Ga", "Ga", "Ir", "Ir", "Ir", "Ga", "Ga", "Ga", "Ga", "Ir", "Ir", "Ir", "Ir", "Ga", "Ga", "Ga", "Ga", "Ir", "Ir", "Ir", "Ir", "Ga", "Ga", "Ga", "Ga", "Ir", "Ir", "Ir", "Ir"], "cartesian_positions_angstrom": [[-1.9, 2.265, -17.197], [-2.651, 6.252, -17.237], [-4.951, -0.409, -17.114], [-5.772, 3.627, -17.001], [-0.498, 0.502, -16.249], [-3.385, -2.072, -16.202], [-1.108, 4.451, -16.186], [-3.402, 3.603, -15.474], [-6.149, 1.208, -15.315], [-2.862, 0.434, -15.201], [-5.58, -2.859, -15.042], [-2.602, 6.023, -14.618], [-4.645, -0.842, -13.856], [-4.454, 2.107, -13.786], [-1.593, 2.309, -13.749], [-4.694, 4.862, -13.658], [-7.453, 2.655, -13.656], [-6.438, -1.537, -12.424], [-3.014, 3.661, -12.401], [-1.576, 0.544, -12.243], [-5.884, 3.463, -12.235], [-3.019, -1.351, -12.208], [-1.274, 6.12, -12.155], [-5.04, 0.685, -12.121], [-6.175, -1.772, -10.482], [-3.071, 3.559, -10.468], [-1.523, 0.872, -10.383], [-6.104, 3.537, -10.382], [-3.091, -1.746, -10.35], [-4.629, 0.85, -10.32], [-1.565, 6.236, -10.306], [-6.145, -3.549, -9.828], [-3.071, 1.776, -9.808], [-4.588, 4.458, -9.779], [-1.546, 4.434, -9.768], [-4.644, -0.917, -9.734], [-6.161, 1.772, -9.706], [-1.552, -0.88, -9.703], [-6.145, -3.55, -7.913], [-3.076, 1.779, -7.903], [-4.602, 4.443, -7.886], [-1.541, 4.432, -7.879], [-4.633, -0.9, -7.857], [-6.154, 1.781, -7.839], [-1.544, -0.884, -7.838], [-1.534, 2.658, -7.253], [-4.613, -2.675, -7.241], [-4.606, 2.668, -7.238], [-3.088, 0.004, -7.236], [-3.074, 5.327, -7.228], [-6.156, -5.318, -7.228], [-6.163, -0.005, -7.225], [-4.615, -2.669, -5.348], [-6.159, -0.001, -5.339], [-3.084, 0.003, -5.346], [-4.611, 2.666, -5.346], [-0.001, 0.006, -5.341], [-1.537, 2.66, -5.355], [-3.077, 5.327, -5.341], [-6.154, -3.552, -4.716], [-1.54, 4.437, -4.716], [-4.618, -0.89, -4.718], [-6.153, 1.778, -4.718], [-1.541, -0.886, -4.719], [-3.076, 1.777, -4.718], [-4.614, 4.44, -4.716], [-6.153, -3.553, -2.831], [-1.538, 4.441, -2.831], [-4.615, -0.888, -2.831], [-6.153, 1.776, -2.831], [-1.538, -0.888, -2.831], [-3.077, 1.776, -2.831], [-4.615, 4.441, -2.831], [-1.538, 0.888, -2.204], [-3.077, 3.553, -2.204], [-6.153, -1.776, -2.204], [-1.538, 6.217, -2.204], [-3.077, -1.776, -2.204], [-4.615, 0.888, -2.204], [-6.153, 3.553, -2.204], [-1.538, 0.888, -0.317], [-3.077, 3.553, -0.317], [-6.153, -1.776, -0.317], [-1.538, 6.217, -0.317], [-3.077, -1.776, -0.317], [-4.615, 0.888, -0.317], [-6.153, 3.553, -0.317], [-4.615, -2.664, 0.314], [-6.153, 0.0, 0.314], [-3.077, 0.0, 0.314], [-4.615, 2.664, 0.314], [0.0, 0.0, 0.314], [-1.538, 2.664, 0.314], [-3.077, 5.329, 0.314], [-4.615, -2.664, 2.206], [-6.153, 0.0, 2.206], [-3.077, 0.0, 2.206], [-4.615, 2.664, 2.206], [0.0, 0.0, 2.206], [-1.538, 2.664, 2.206], [-3.077, 5.329, 2.206], [-1.538, 0.888, 2.831], [-3.077, 3.553, 2.831], [-6.153, -1.776, 2.831], [-1.538, 6.217, 2.831], [-3.077, -1.776, 2.831], [-4.615, 0.888, 2.831], [-6.153, 3.553, 2.831], [-1.544, 0.883, 4.723], [-3.068, 3.559, 4.729], [-6.162, -1.776, 4.72], [-1.537, 6.214, 4.731], [-3.069, -1.782, 4.703], [-4.612, 0.9, 4.714], [-6.157, 3.553, 4.733], [-6.168, -3.553, 5.352], [-1.536, 4.446, 5.38], [-4.61, -0.886, 5.292], [-6.154, 1.771, 5.358], [-1.541, -0.898, 5.35], [-3.072, 1.788, 5.352], [-4.61, 4.442, 5.348], [-4.586, -0.894, 7.133], [-4.612, 4.447, 7.24], [-6.184, -3.556, 7.244], [-1.549, -0.903, 7.249], [-3.074, 1.803, 7.251], [-6.157, 1.764, 7.263], [-1.529, 4.454, 7.311], [-3.09, 0.01, 7.807], [-4.634, -2.65, 7.793], [-6.079, -0.033, 7.878], [-4.635, 2.677, 7.864], [-1.555, 7.979, 7.869], [-3.087, 5.325, 7.939], [-1.543, 2.692, 7.946], [-3.249, 0.058, 9.668], [-4.746, -2.547, 9.645], [-4.695, 2.734, 9.742], [-0.102, -0.001, 9.748], [-3.183, 5.35, 9.885], [-1.576, 2.736, 9.907], [-5.014, -0.676, 10.014], [-3.161, 1.835, 10.348], [-1.683, -0.833, 10.358], [-6.142, -3.546, 10.409], [-4.852, 4.508, 10.398], [-6.227, 2.073, 10.656], [-1.823, 4.415, 10.885], [-6.093, 0.127, 11.94], [-3.142, 0.114, 11.954], [-6.297, 3.801, 12.419], [-2.812, -2.387, 12.847], [-3.943, 2.591, 13.021], [-5.938, -2.116, 13.078], [-1.109, 0.664, 13.232], [-2.129, 4.394, 13.27], [-6.755, 1.646, 13.91], [-3.911, -0.072, 14.227], [-5.961, 3.877, 14.965], [-6.167, -0.524, 15.027], [-2.137, 2.65, 15.055], [-2.893, 5.987, 15.081], [-0.711, 0.465, 15.744], [-4.598, 1.845, 15.848], [-3.809, -1.974, 15.996], [-6.926, 1.308, 16.74], [-3.861, 4.09, 16.765], [-6.191, -2.497, 16.618], [-2.974, 0.179, 16.788], [-2.296, 2.362, 17.706], [-5.322, -0.313, 17.746], [-3.066, 6.291, 17.761], [-6.203, 3.636, 17.691], [-1.502, 4.559, 18.595], [-4.622, 1.888, 18.636], [-0.811, 0.532, 18.6], [-3.855, -2.129, 18.638], [-3.091, 0.083, 19.665], [-6.172, -2.588, 19.481], [-3.856, 4.105, 19.557], [-6.959, 1.457, 19.572], [-2.31, 2.323, 20.505], [-5.411, -0.374, 20.488], [-3.098, 6.312, 20.565], [-6.178, 3.69, 20.515], [-3.821, -2.098, 21.527], [-0.823, 0.524, 21.461], [-4.641, 1.891, 21.345], [-1.581, 4.557, 21.375]]}, "structure_relaxed_in_r2scan": {"lattice_angstrom": [[-1.538, 7.993, 0.0], [-6.153, -5.329, 0.0], [1.148, 4.442, 39.498]], "species": ["Ga", "Ga", "Ga", "Ga", "Ir", "Ir", "Ir", "Ga", "Ga", "Ga", "Ga", "Ga", "Ir", "Ir", "Ir", "Ir", "Ir", "Si", "Si", "Si", "Si", "Si", "Si", "Si", "C", "C", "C", "C", "C", "C", "C", "Si", "Si", "Si", "Si", "Si", "Si", "Si", "C", "C", "C", "C", "C", "C", "C", "Si", "Si", "Si", "Si", "Si", "Si", "Si", "C", "C", "C", "C", "C", "C", "C", "Si", "Si", "Si", "Si", "Si", "Si", "Si", "C", "C", "C", "C", "C", "C", "C", "Si", "Si", "Si", "Si", "Si", "Si", "Si", "C", "C", "C", "C", "C", "C", "C", "Si", "Si", "Si", "Si", "Si", "Si", "Si", "C", "C", "C", "C", "C", "C", "C", "Si", "Si", "Si", "Si", "Si", "Si", "Si", "C", "C", "C", "C", "C", "C", "C", "Si", "Si", "Si", "Si", "Si", "Si", "Si", "C", "C", "C", "C", "C", "C", "C", "Si", "Si", "Si", "Si", "Si", "Si", "Si", "C", "C", "C", "C", "C", "C", "Si", "Si", "Si", "Si", "Si", "Si", "Si", "Ir", "Ir", "Ir", "Ga", "Ga", "Ga", "Ga", "Ir", "Ga", "Ga", "Ga", "Ir", "Ga", "Ga", "Ir", "Ir", "Ir", "Ga", "Ga", "Ga", "Ga", "Ir", "Ir", "Ir", "Ir", "Ga", "Ga", "Ga", "Ga", "Ir", "Ir", "Ir", "Ir", "Ga", "Ga", "Ga", "Ga", "Ir", "Ir", "Ir", "Ir"], "cartesian_positions_angstrom": [[-1.895, 2.331, -17.206], [-2.672, 6.334, -17.249], [-4.974, -0.355, -17.082], [-5.756, 3.666, -17.023], [-0.463, 0.572, -16.272], [-3.414, -2.05, -16.215], [-1.166, 4.563, -16.259], [-3.39, 3.635, -15.484], [-6.187, 1.303, -15.366], [-2.874, 0.459, -15.268], [-5.494, -2.952, -14.879], [-2.639, 6.062, -14.63], [-4.607, -0.856, -13.839], [-4.434, 2.114, -13.827], [-1.6, 2.298, -13.738], [-4.663, 4.849, -13.639], [-7.5, 2.657, -13.65], [-6.414, -1.526, -12.409], [-2.937, 3.729, -12.376], [-1.587, 0.534, -12.235], [-5.87, 3.402, -12.257], [-3.01, -1.366, -12.188], [-1.34, 6.1, -12.148], [-5.074, 0.708, -12.15], [-6.174, -1.778, -10.473], [-3.066, 3.557, -10.459], [-1.528, 0.86, -10.381], [-6.105, 3.52, -10.399], [-3.098, -1.752, -10.345], [-4.641, 0.843, -10.338], [-1.567, 6.218, -10.29], [-6.143, -3.56, -9.837], [-3.076, 1.768, -9.816], [-4.594, 4.447, -9.788], [-1.545, 4.422, -9.75], [-4.645, -0.917, -9.736], [-6.162, 1.764, -9.703], [-1.556, -0.888, -9.696], [-6.141, -3.556, -7.915], [-3.077, 1.772, -7.904], [-4.602, 4.437, -7.888], [-1.537, 4.426, -7.866], [-4.632, -0.902, -7.857], [-6.152, 1.775, -7.836], [-1.543, -0.89, -7.831], [-1.533, 2.649, -7.256], [-4.611, -2.678, -7.246], [-4.604, 2.664, -7.241], [-3.088, -0.0, -7.239], [-3.074, 5.32, -7.23], [-6.153, -5.322, -7.233], [-6.159, -0.01, -7.224], [-4.613, -2.672, -5.349], [-6.157, -0.004, -5.337], [-3.082, -0.0, -5.345], [-4.608, 2.662, -5.346], [0.0, 0.003, -5.342], [-1.535, 2.655, -5.355], [-3.076, 5.324, -5.34], [-6.152, -3.555, -4.717], [-1.539, 4.433, -4.718], [-4.616, -0.893, -4.719], [-6.152, 1.776, -4.719], [-1.54, -0.889, -4.72], [-3.074, 1.773, -4.718], [-4.614, 4.436, -4.717], [-6.153, -3.553, -2.831], [-1.538, 4.441, -2.831], [-4.615, -0.888, -2.831], [-6.153, 1.776, -2.831], [-1.538, -0.888, -2.831], [-3.077, 1.776, -2.831], [-4.615, 4.441, -2.831], [-1.538, 0.888, -2.204], [-3.077, 3.553, -2.204], [-6.153, -1.776, -2.204], [-1.538, 6.217, -2.204], [-3.077, -1.776, -2.204], [-4.615, 0.888, -2.204], [-6.153, 3.553, -2.204], [-1.538, 0.888, -0.317], [-3.077, 3.553, -0.317], [-6.153, -1.776, -0.317], [-1.538, 6.217, -0.317], [-3.077, -1.776, -0.317], [-4.615, 0.888, -0.317], [-6.153, 3.553, -0.317], [-4.615, -2.664, 0.314], [-6.153, 0.0, 0.314], [-3.077, 0.0, 0.314], [-4.615, 2.664, 0.314], [0.0, 0.0, 0.314], [-1.538, 2.664, 0.314], [-3.077, 5.329, 0.314], [-4.615, -2.664, 2.206], [-6.153, 0.0, 2.206], [-3.077, 0.0, 2.206], [-4.615, 2.664, 2.206], [0.0, 0.0, 2.206], [-1.538, 2.664, 2.206], [-3.077, 5.329, 2.206], [-1.538, 0.888, 2.831], [-3.077, 3.553, 2.831], [-6.153, -1.776, 2.831], [-1.538, 6.217, 2.831], [-3.077, -1.776, 2.831], [-4.615, 0.888, 2.831], [-6.153, 3.553, 2.831], [-1.547, 0.88, 4.722], [-3.073, 3.557, 4.726], [-6.163, -1.78, 4.718], [-1.537, 6.211, 4.728], [-3.07, -1.785, 4.699], [-4.614, 0.896, 4.713], [-6.159, 3.55, 4.731], [-6.171, -3.558, 5.352], [-1.538, 4.441, 5.378], [-4.609, -0.891, 5.295], [-6.156, 1.768, 5.359], [-1.542, -0.902, 5.348], [-3.075, 1.786, 5.352], [-4.613, 4.441, 5.348], [-4.585, -0.902, 7.129], [-4.616, 4.442, 7.239], [-6.184, -3.563, 7.243], [-1.548, -0.908, 7.246], [-3.078, 1.794, 7.251], [-6.16, 1.76, 7.259], [-1.535, 4.445, 7.303], [-3.09, 0.001, 7.804], [-4.639, -2.655, 7.797], [-6.079, -0.044, 7.884], [-4.642, 2.671, 7.864], [-1.556, 7.974, 7.873], [-3.09, 5.318, 7.938], [-1.545, 2.685, 7.948], [-3.246, 0.058, 9.673], [-4.761, -2.544, 9.653], [-4.704, 2.732, 9.742], [-0.102, -0.009, 9.755], [-3.183, 5.348, 9.894], [-1.582, 2.729, 9.922], [-5.008, -0.678, 10.032], [-3.173, 1.831, 10.344], [-1.683, -0.828, 10.36], [-6.147, -3.552, 10.433], [-4.865, 4.51, 10.394], [-6.231, 2.084, 10.683], [-1.828, 4.41, 10.899], [-6.091, 0.129, 11.943], [-3.175, 0.111, 11.961], [-6.286, 3.766, 12.447], [-2.844, -2.404, 12.794], [-3.936, 2.616, 13.015], [-5.912, -2.12, 13.118], [-1.132, 0.744, 13.15], [-2.123, 4.436, 13.291], [-6.957, 1.598, 13.838], [-3.822, -0.045, 14.274], [-5.961, 3.835, 14.99], [-6.093, -0.466, 15.004], [-2.165, 2.673, 15.037], [-2.989, 6.012, 15.059], [-0.734, 0.465, 15.665], [-4.543, 1.869, 15.868], [-3.8, -1.996, 16.01], [-6.904, 1.34, 16.678], [-3.817, 4.111, 16.796], [-6.204, -2.463, 16.563], [-2.97, 0.168, 16.818], [-2.262, 2.36, 17.698], [-5.325, -0.302, 17.755], [-3.019, 6.318, 17.73], [-6.202, 3.66, 17.669], [-1.491, 4.564, 18.552], [-4.606, 1.917, 18.619], [-0.772, 0.554, 18.612], [-3.829, -2.114, 18.629], [-3.061, 0.11, 19.596], [-6.143, -2.559, 19.519], [-3.83, 4.13, 19.554], [-6.927, 1.462, 19.56], [-2.286, 2.343, 20.502], [-5.378, -0.342, 20.49], [-3.066, 6.334, 20.585], [-6.15, 3.693, 20.522], [-3.797, -2.083, 21.463], [-0.794, 0.55, 21.423], [-4.599, 1.904, 21.334], [-1.555, 4.566, 21.398]]}}], "notes_on_the_results": {"notes": ["the search could add or remove atoms at the chemical potentials given, as if from a reservoir, and the interface energy includes what that gained; had the two crystals been their only source, with pure elements left over, the same cells would give 1.44 J/m², or less if those elements reacted in turn"]}, "run_times": ["structure search with the learned potential PET-MAD (190 atoms): 959 s on 16 vCPUs (AMD EPYC).", "r²SCAN relaxation in our DFT code (190 atoms): 345 s on 16 vCPUs (Intel Xeon).", "r²SCAN single point in our DFT code (190 atoms): 830 s on 16 vCPUs (AMD EPYC)."]}